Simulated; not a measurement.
{"formula": "Ti5Se8", "space_group": "C2/m", "property": "pair of antisites", "of": {"defect": "Se and Ti on each other's sites", "charge": 0}, "method": {"name": "r²SCAN supercell, relaxed in a fixed cell", "program": "dft", "known_error": "It wasn't checked against measurement; in our tests larger cells changed it by up to 0.52 eV, and may change it by more where the two atoms aren't neighbours or leave their sites."}, "notes": ["An element's sites are numbered in the order in which the structure lists them.", "The remaining notes are on the crystal's structure and ground state.", "Without a U, r²SCAN can turn an insulating sulfide or selenide with moments into a metal, as r²SCAN did GaV₄S₈ in our tests, though most such metals had no gap in HSE06 either.", "r²SCAN can give a metal moments that are too large, or that the real one lacks, and can choose the wrong order."], "caution": "Some of these results are doubtful; see the notes after them.", "values": {"energy_to_exchange_two_nearby_atoms_eV": null}, "structure": {"cell": {"a": 11.985, "b": 7.278, "c": 8.583, "beta": 133.26}, "sites": [["Ti", "2a", 0, 0, 0], ["Ti", "4h", 0, 0.2788, 0.5], ["Ti", "4i", 0.2522, 0, 0.0124], ["Se", "4i", 0.035, 0, 0.3329], ["Se", "4i", 0.4571, 0, 0.6769], ["Se", "8j", 0.2079, 0.2511, 0.1724]], "relaxed_in": "r²SCAN", "starting_structure": "a calculated one, made by putting other elements into a structure from the Materials Project or the Crystallography Open Database and relaxing it with the learned potential PET-OMat"}, "ground_state": {"method": "r²SCAN", "program": "dft", "energy_above_hull_meV_per_atom": 0, "magnetic_order": "antiferromagnetic"}, "notes_on_the_results": {"notes": ["Those differ slightly, which adds to the error of any difference between the runs, and can by itself fail a check.", "Its energy isn't settled. The relaxation of its likeliest form didn't finish, and that may lie lower than the rest. A pair that lies 1.43 eV above the cheapest fails a check. In a supercell of 78 atoms that repeats every 11.3 Å, the calculation gave 5.98 eV for the exchange of Se3–Ti2 (4.87 Å). The cell's net moment changed by 2.10 μB. A lone swap's energy in this crystal may be very different, so nothing here counts as a value. A learned potential (PET-OMat) gave DFT its first guess. Se3–Ti3 (2.66 Å), another Se3–Ti3 (2.66 Å), Se1–Ti2 (2.68 Å), another Se3–Ti2 (2.59 Å), another Se3–Ti1 (2.59 Å), Se2–Ti3 (2.55 Å), Se2–Ti2 (2.50 Å), Se1–Ti3 (2.58 Å), Se3–Ti3 (2.55 Å) and another Se3–Ti3 (2.55 Å) don't count, since on relaxing one of the two atoms goes back to its own site. But the exchange of Se3–Ti3 (2.66 Å) then leaves another defect, with an atom of Ti 3.0 Å from the nearest Ti site. That takes only about 1.7 eV, on the relaxation's k-points and with no further check, so the crystal may disorder more easily than its swap suggests."]}, "run_times": {"this_property": ["The learned potential PET-OMat, relaxations of a supercell with an antisite pair, 2 runs (78 atoms): 95 s (16 defect positions) and 2.3 min (31 defect positions) on 16 vCPUs (AMD EPYC).", "r²SCAN relaxation in a fixed cell, with its SCF unconverged, 9 runs (78 atoms, 12 k-points, spin-polarised): from 52 min to 3.6 h (14 steps) on 16 vCPUs (AMD EPYC), summing to 16 h.", "r²SCAN relaxation in a fixed cell, out of memory, 4 runs (78 atoms, 12 k-points, spin-polarised): 5 to 10 s each on 32 vCPUs (AMD EPYC), summing to 29 s.", "r²SCAN relaxation in a fixed cell, 4 runs (78 atoms, 12 k-points, spin-polarised): from 98 min (7 steps) to 4.7 h (18 steps) on 16 vCPUs (AMD EPYC), summing to 15 h.", "r²SCAN relaxation in a fixed cell (78 atoms, 12 k-points, spin-polarised, 9 steps): 4.5 h on 32 vCPUs (Intel Xeon).", "r²SCAN single point, 33 runs (spin-polarised): from 48 s (26 atoms, 36 k-points) to 20 min (78 atoms, 12 k-points) on 16 vCPUs (AMD EPYC), summing to 2.9 h.", "r²SCAN relaxation in a fixed cell, unfinished, 2 runs (78 atoms, 12 k-points, spin-polarised): 5.0 h each on 16 vCPUs (AMD EPYC).", "r²SCAN relaxation in a fixed cell, 18 runs (78 atoms, 12 k-points, spin-polarised): from 4.5 min (5 steps) to 27 min (24 steps) on 16 vCPUs (AMD EPYC), summing to 3.9 h.", "Together these used 913 vCPU-hours.", "Its runs, timed or not, include those on the perfect crystal."]}}